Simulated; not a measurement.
{"formula": "Y2CoAu", "space_group": "P4/mmm", "property": "relaxed structure and formation energy", "method": {"name": "r²SCAN", "program": "our DFT code", "known_error": "On magnetic metals in our tests, it missed measured formation enthalpies by 0.08 eV per atom and volumes by 2% on average. Its competing phases and elements may have used any of our builds. Put on one zero, their energies agreed within 0.13 meV per atom in nine of ten, but about one magnetic run in fifty ended in another state."}, "notes": ["A learned potential took the relaxation's first steps, and DFT finished it. No distortion of lower symmetry was looked for, except any that an order of spins or orbitals brings, so the crystal may be unstable against one.", "The values with spin–orbit coupling rest on a further run, with no atom moved and the spins started along c. All the others leave it out. In our tests on six compounds, our DFT code and VASP differed by 0.01 eV per atom on average in the coupling's effect on the formation energy.", "The hull is built from a list of measured and predicted phases of these elements, in the same method. Most of those were relaxed by a learned potential and then loosely by DFT, which in a few left the potential's cell as it was.", "In our tests the cohesive energies of 22 transition metals missed by 0.4 eV per atom on average, and a compound carries its elements' errors in proportion.", "The states at the Fermi level are averaged over about 0.1 eV.", "The formation energy is relative to hcp Y (ferromagnetic in r²SCAN, unlike the real metal; the moments lower that metal by about 40 meV per Y atom), ferromagnetic fcc Co (lower in r²SCAN than its usual form) and fcc Au.", "Our list of phases has no other structure of this formula, so none was compared.", "r²SCAN puts the magnetic metals Cr, Fe and Co too low in energy beside many of their compounds, so one that has been made can seem unstable, most of all where that element is among its competing phases. In our tests, the formation energies of CoSb, Co₂P, Zr₂Co, HfCo₂, FeGe, FeSi and Cr₃Si lay about 0.1 to 0.2 eV per atom above measured ones, but those of Pt's alloys with Cr or Fe (CrPt₃, FePt, FePt₃ and Fe₃Pt) lay about as far below.", "r²SCAN can give a metal moments that are too large, or that the real one lacks, and can choose the wrong order."], "caution": "Some of these results are doubtful; see the notes after them.", "values": {"formation_energy_eV_per_atom": -0.525, "energy_above_hull_meV_per_atom": 35, "cohesive_energy_eV_per_atom": 4.62, "band_gap_eV": 0.0, "states_at_fermi_level_per_eV_per_atom": 0.5, "unenhanced_sommerfeld_coefficient_mJ_per_K2_per_mol_of_atoms": 1.18, "density_g_per_cm3": 8.44, "volume_Å3_per_atom": 21.34, "magnetic_order": "antiferromagnetic", "kind_of_order_is_decided_in_this_method": true, "net_moment_μB_per_formula_unit": 0.0, "formation_energy_with_spin_orbit_eV_per_atom": -0.538, "band_gap_with_spin_orbit_eV": 0.0, "states_at_fermi_level_with_spin_orbit_per_eV_per_atom": 0.51, "dimensions_of_bonding": 3, "is_polar": false, "nearest_neighbours_Å": {"Y–Co": 2.97, "Y–Au": 3.09}, "neighbours": {"Y": "4 Co at 2.97 Å, 4 Au at 3.09 Å and 5 Y (1 at 3.33 and 4 at 3.47 Å)", "Co": "8 Y at 2.97 Å [cube]", "Au": "8 Y at 3.09 Å and 4 Au at 3.47 Å"}, "shortest_distances_of_other_pairs_Å": {"Co–Co": 3.47, "Co–Au": 3.54}, "lowest_mixture_of_other_formulas": [{"formula": "Y2Au", "space_group": "Pnma", "share_of_atoms": 0.469, "formation_energy_eV_per_atom": -0.709, "structure_is_from": "the Materials Project"}, {"formula": "Y3Co8", "space_group": "Im-3m", "share_of_atoms": 0.344, "formation_energy_eV_per_atom": -0.14, "structure_is_by_analogy": true}, {"formula": "YAu", "space_group": "Cmcm", "share_of_atoms": 0.188, "formation_energy_eV_per_atom": -0.957, "structure_is_from": "the Materials Project"}], "energy_above_that_mixture_meV_per_atom": 35}, "structure": {"cell": {"a": 3.474, "c": 7.074}, "sites": [["Y", "2g", 0, 0, 0.2353], ["Co", "1c", 0.5, 0.5, 0], ["Au", "1d", 0.5, 0.5, 0.5]], "relaxed_in": "r²SCAN", "before_relaxation": {"source": "a calculated one from the Alexandria database", "space_group": "P4/mmm", "cell": {"a": 3.449, "c": 7.158}, "sites": [["Y", "2g", 0, 0, 0.2308], ["Co", "1c", 0.5, 0.5, 0], ["Au", "1d", 0.5, 0.5, 0.5]]}}, "notes_on_the_results": {"notes": ["Against the structure on which the magnetic orders were first compared, the lowest one's relaxation strains the crystal by up to 1.9%."]}, "run_times": {"relaxation_and_ground_state": ["The learned potential PET-OMat, first guess at the structure, which DFT may not use (4 atoms): 7 s on 4 vCPUs (AMD EPYC).", "Our DFT code, r²SCAN single point, 9 runs: from 6 s (4 atoms, 100 k-points, spin-polarised) to 25 s (16 atoms, 128 k-points, spin-polarised, light settings) on 4 vCPUs, summing to 2.0 min.", "Our DFT code, r²SCAN single point, 2 runs (spin-polarised): 19 s (16 atoms, 128 k-points, light settings) and 20 s (8 atoms, 1,200 k-points) on 16 vCPUs (AMD EPYC).", "Our DFT code, r²SCAN relaxation (4 atoms, 486 k-points, spin-polarised, 6 steps): 15 s on 4 vCPUs (AMD EPYC).", "Our DFT code, r²SCAN relaxation, 3 runs (spin-polarised): from 15 s (4 atoms, 2,400 k-points, 5 steps) to 15 s (8 atoms, 224 k-points, 6 steps) on 16 vCPUs (AMD EPYC), summing to 45 s.", "Our DFT code, r²SCAN single point with band energies (8 atoms, 1,200 k-points, bands at 141 k-points, spin-polarised): 24 s on 16 vCPUs (AMD EPYC).", "Our DFT code, r²SCAN single point with density of states (8 atoms, 98 k-points, 784-point k-mesh for the density of states, spin-polarised): 14 s on 16 vCPUs (AMD EPYC).", "Our DFT code, r²SCAN+SOC single point with density of states (8 atoms, 98 k-points, 784-point k-mesh for the density of states): 24 s on 16 vCPUs (AMD EPYC).", "Together these used 49 vCPU-minutes."]}}